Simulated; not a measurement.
{"formula": "Y3Ir3Si2", "space_group": "Pnma", "property": "relaxed structure and formation energy", "method": {"name": "r²SCAN", "program": "our DFT code", "known_error": "On alloys and other crystals with few anions or none in our tests, it missed measured formation enthalpies by 0.05 eV per atom and volumes by 1.5% on average. Its competing phases and elements may have used any of our builds. Put on one zero, their energies agreed within 0.13 meV per atom in nine of ten, but about one magnetic run in fifty ended in another state."}, "notes": ["A learned potential took the relaxation's first steps, and DFT finished it. No distortion of lower symmetry was looked for, except any that an order of spins or orbitals brings, so the crystal may be unstable against one.", "The values with spin–orbit coupling rest on a further run, with no atom moved. All the others leave it out. In our tests on six compounds, our DFT code and VASP differed by 0.01 eV per atom on average in the coupling's effect on the formation energy.", "The hull is built from a list of measured and predicted phases of these elements, in the same method. Most of those were relaxed by a learned potential and then loosely by DFT, which in a few left the potential's cell as it was.", "In our tests the cohesive energies of 22 transition metals missed by 0.4 eV per atom on average, and a compound carries its elements' errors in proportion.", "The states at the Fermi level are averaged over about 0.1 eV.", "A label such as Y1 counts that element's sites, in the structure's order.", "The formation energy is relative to hcp Y (ferromagnetic in r²SCAN, unlike the real metal; the moments lower that metal by about 40 meV per Y atom), fcc Ir and diamond Si.", "Our list of phases has no other structure of this formula, so none was compared."], "structure": {"cell": {"a": 7.557, "b": 14.709, "c": 5.537}, "sites": [["Y", "4c", 0.1717, 0.25, 0.0971], ["Y", "8d", 0.0269, 0.1078, 0.6325], ["Ir", "4c", 0.3219, 0.25, 0.5819], ["Ir", "8d", 0.1669, 0.0401, 0.1024], ["Si", "8d", 0.1251, 0.602, 0.8777]], "relaxed_in": "r²SCAN", "before_relaxation": {"source": "a calculated one from the Alexandria database", "space_group": "Pnma", "cell": {"a": 7.582, "b": 14.789, "c": 5.551}, "sites": [["Y", "4c", 0.1718, 0.25, 0.099], ["Y", "8d", 0.0264, 0.1082, 0.6302], ["Ir", "4c", 0.3211, 0.25, 0.5875], ["Ir", "8d", 0.1681, 0.0397, 0.1022], ["Si", "8d", 0.1243, 0.603, 0.8785]]}}, "values": {"formation_energy_eV_per_atom": -1.108, "energy_above_hull_meV_per_atom": 0, "cohesive_energy_eV_per_atom": 6.49, "band_gap_eV": 0.0, "states_at_fermi_level_per_eV_per_atom": 0.46, "unenhanced_sommerfeld_coefficient_mJ_per_K2_per_mol_of_atoms": 1.09, "density_g_per_cm3": 9.71, "volume_Å3_per_atom": 19.23, "magnetic_order": "none", "formation_energy_with_spin_orbit_eV_per_atom": -1.094, "band_gap_with_spin_orbit_eV": 0.0, "states_at_fermi_level_with_spin_orbit_per_eV_per_atom": 0.51, "dimensions_of_bonding": 3, "is_polar": false, "nearest_neighbours_Å": {"Ir–Si": 2.37, "Y–Ir": 2.82, "Y–Si": 2.95}, "neighbours": {"Y1": "5 Ir at 2.82 to 3.09 Å, 4 Si (2 at 3.08 and 2 at 3.13 Å) and 4 Y (2 at 3.49 and 2 at 3.63 Å)", "Y2": "3 Si (1 at 2.95, 1 at 2.99 and 1 at 3.05 Å), 7 Ir at 2.98 to 3.28 Å and 3 Y (1 at 3.49, 1 at 3.52 and 1 at 3.63 Å) [1 more Si at 3.45 Å]", "Ir1": "2 Si at 2.49 Å (122° apart) and 7 Y at 2.82 to 3.07 Å", "Ir2": "3 Si (1 at 2.37, 1 at 2.39 and 1 at 2.45 Å), 6 Y at 2.98 to 3.28 Å and 3 Ir (1 at 3.01 and 2 at 3.26 Å)", "Si": "4 Ir at 2.37 to 2.49 Å and 5 Y at 2.95 to 3.13 Å [1 more Y at 3.45 Å]"}, "shortest_distances_of_other_pairs_Å": {"Si–Si": 3.8}, "lowest_mixture_of_other_formulas": [{"formula": "Y4Ir4Si3", "space_group": "C2/c", "share_of_atoms": 0.875, "formation_energy_eV_per_atom": -1.129, "structure_is_by_analogy": true}, {"formula": "Y4Ir3", "space_group": "R-3m", "share_of_atoms": 0.08, "formation_energy_eV_per_atom": -0.859, "structure_is_from": "Alexandria"}, {"formula": "YIr2Si", "space_group": "I4_1/amd", "share_of_atoms": 0.045, "formation_energy_eV_per_atom": -1.115, "structure_is_by_analogy": true}], "energy_above_that_mixture_meV_per_atom": -1}, "notes_on_the_results": {"notes": ["The relaxed crystal is itself among the listed phases, one from Alexandria.", "No lower state came from starting with parallel or opposed spins."]}, "run_times": {"relaxation_and_ground_state": ["The learned potential PET-MAD, first guess at the structure, which DFT may not use (32 atoms): 9 s on 4 vCPUs (AMD EPYC).", "Our DFT code, r²SCAN single point (32 atoms, 18 k-points, spin-polarised): 88 s on 4 vCPUs (Intel Xeon).", "Our DFT code, r²SCAN single point, 13 runs: from 18 s to 82 s (both of those: 32 atoms, 60 k-points, spin-polarised, light settings) on 16 vCPUs, summing to 8.8 min.", "Our DFT code, r²SCAN relaxation (32 atoms, 64 k-points, 6 steps): 50 s on 16 vCPUs (Intel Xeon).", "Our DFT code, r²SCAN single point with band energies (32 atoms, 80 k-points, bands at 110 k-points): 76 s on 16 vCPUs (Intel Xeon).", "Our DFT code, r²SCAN single point with density of states (32 atoms, 32 k-points, 256-point k-mesh for the density of states): 53 s on 16 vCPUs (Intel Xeon).", "Our DFT code, r²SCAN+SOC single point with density of states (32 atoms, 32 k-points, 256-point k-mesh for the density of states): 2.4 min on 16 vCPUs (Intel Xeon).", "Together these used 3.9 vCPU-hours."]}}